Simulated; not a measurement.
{"formula": "Mn", "space_group": "Im-3m", "property": "magnetic ordering temperature, exchange couplings and magnons", "method": {"name": "r²SCAN linear response, with a classical Monte Carlo", "program": "The DFT code and UppASD 6.0.2"}, "notes": ["These values belong to the calculated collinear order, which may well not be the real one, and another order would have others.", "The spins are turned slightly, with all the electrons free to relax, and the energy is mapped on E = −Σ J e·e over pairs of unit vectors, so a positive J favours parallel spins.", "The model leaves out anisotropy, which can hold a collinear order against a small gain.", "The Curie–Weiss temperature is much rougher than an ordering temperature, and can have the wrong sign where couplings compete.", "A coupling's neighbours are the number of such pairs that an atom of its first site has, on average.", "The remaining notes are on the crystal's structure and ground state.", "r²SCAN can give a metal moments that are too large, or that the real one lacks, and can choose the wrong order.", "r²SCAN's large moments on Mn made several metals' volumes over 5% too large in our tests."], "caution": "Some of these results are doubtful; see the notes after them.", "values": {"neel_temperature_K": null, "mean_field_temperature_K": null, "curie_weiss_temperature_K": -1830, "model_keeps_the_order": false, "magnon_bandwidth_meV": null, "mean_spins_with_what_they_induce_μB": {"Mn": 3.84}, "chief_couplings": [{"pair": "Mn–Mn", "distance_Å": 2.69, "neighbours": 8, "spins": "opposed", "J_meV": 12.2}, {"pair": "Mn–Mn", "distance_Å": 3.1, "neighbours": 6, "spins": "parallel", "J_meV": -37.1}, {"pair": "Mn–Mn", "distance_Å": 4.39, "neighbours": 12, "spins": "parallel", "J_meV": -4.8}, {"pair": "Mn–Mn", "distance_Å": 5.15, "neighbours": 24, "spins": "opposed", "J_meV": -9.5}, {"pair": "Mn–Mn", "distance_Å": 6.21, "neighbours": 6, "spins": "parallel", "J_meV": 7.9}, {"pair": "Mn–Mn", "distance_Å": 8.06, "neighbours": 24, "spins": "opposed", "J_meV": -2.8}, {"pair": "Mn–Mn", "distance_Å": 8.06, "neighbours": 8, "spins": "opposed", "J_meV": 0.6}, {"pair": "Mn–Mn", "distance_Å": 12.41, "neighbours": 6, "spins": "parallel", "J_meV": -6.2}]}, "structure": {"cell": {"a": 3.103}, "sites": [["Mn", "2a", 0, 0, 0]], "relaxed_in": "r²SCAN", "starting_structure": "a calculated one from the Alexandria database"}, "ground_state": {"method": "r²SCAN", "program": "dft", "energy_above_hull_meV_per_atom": 0, "magnetic_order": "antiferromagnetic"}, "notes_on_the_results": {"notes": ["In this calculation it is a metal.", "All of one atom's couplings add up to: Mn −62.7 meV. In such a sum each counts as positive where it favours this order. The model fades them out between 12 and 24 Å, and each sum is of the faded ones, though the chief couplings are given whole. Couplings that aren't listed change these sums markedly. In the model, parallel spins lie 205 meV per spin above this order, with the structure held.", "Cooled in UppASD, the model ends in a spiral or canted state, 120 meV per spin below this order. In that state the Mn–Mn pairs at 3.10 Å that are parallel in this order have a mean cosine of −0.71, and the Mn–Mn pairs at 5.15 Å that are opposed in this order have a mean cosine of −0.14.", "In a classical Monte Carlo (UppASD) the cooled state orders at 367 K, against 686 K in mean field. Since that state isn't the collinear order that was calculated, neither of its temperatures is given as a value. Couplings from small turns may not hold so far from the calculated order, so they suggest only that turning some spins would lower it.", "The response is on a k-mesh of 486 points, with a smearing of 0.1 eV.", "A metal's distant couplings converge slowly. In our test on 142 metals of up to 16 atoms, by the force theorem, a k-mesh 1.5 times as fine, with the couplings faded out by 36 Å, changed the mean-field temperature by a median 1%. It changed those stiffnesses and magnon speeds that we would give as values by a median 3%, and one in ten by over 14%, and it reversed the order's stability against small turns in 9 of the metals.", "The remaining notes are on the crystal's structure and ground state.", "The crystal's relaxation began in space group P6_3/mmc with 6 atoms in the primitive cell, and didn't keep that symmetry, though it ended within 0.03 Å of some that it had lacked."]}, "run_times": {"this_property": ["r²SCAN single point (12 atoms, 100 k-points, spin-polarised, light settings): 12 s on 4 vCPUs (AMD EPYC).", "r²SCAN single point with exchange couplings (12 atoms, 486 k-points, spin-polarised): 87 min on 16 vCPUs (Intel Xeon).", "UppASD, classical Heisenberg Monte Carlo temperature scan with the model's ground state (12 spins and 23,028 couplings per cell, supercells of some thousands of spins): 56 min on 4 vCPUs (Intel Xeon).", "Together these used 27 vCPU-hours."]}}